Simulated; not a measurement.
{"formula": "Sr8Mg2Ga", "space_group": "C2/m", "property": "magnetic moments under pressure", "method": {"name": "r²SCAN, from cells of slightly less and more volume with the shape and atoms relaxed, at 0 K", "program": "dft", "known_error": "In our tests of r²SCAN on three strongly magnetic metals, the net moment's fall with pressure was within 12% of the measured one in two of them, but three times too small in YFe₂, and in 29 crystals whose d ln m/d ln V was 1 or more, another meta-GGA found no magnetic order in half, and typically differed by a factor of two in the rest."}, "caution": "The crystal's structure or ground state is in some doubt; see the notes after the results.", "structure": {"cell": {"a": 21.188, "b": 5.987, "c": 7.976, "beta": 108.23}, "sites": [["Sr", "4i", 0.0917, 0, 0.4273], ["Sr", "4i", 0.1519, 0, 0.9637], ["Sr", "4i", 0.291, 0, 0.6972], ["Sr", "4i", 0.4774, 0, 0.2066], ["Mg", "4i", 0.319, 0, 0.2819], ["Ga", "2a", 0, 0, 0]], "relaxed_in": "r²SCAN", "starting_structure": "a calculated one from the Alexandria database"}, "values": {"log_moment_slope_with_log_volume": 0.37, "hydrostatic_bulk_modulus_GPa": 16.1}, "ground_state": {"method": "r²SCAN", "program": "dft", "energy_above_hull_meV_per_atom": 47, "magnetic_order": "ferromagnetic"}, "notes_on_the_results": {"notes": ["With 2% less and more volume (steps of 0.02 in ln V), and the shape and atoms relaxed, in the same magnetic order, the pressure changes by +0.33 and −0.31 GPa, which is a bulk modulus of 16.1 GPa. Each 1% of volume changes a by 0.45%, b by 0.26% and c by 0.25%, and the angles too.", "The integral of the spin density's size, which is 0.34 μB per atom, changes by −0.95% when squeezed and by +0.51% when stretched, so d ln m/d ln V is 0.37. The net moment changes by +0.041 and −0.046 μB per formula unit.", "The remaining notes are on the crystal's structure and ground state.", "DFT often gives a metal weak moments that the real one lacks, so this one's may not be real."]}, "run_times": {"this_property": ["r²SCAN relaxation in a fixed cell, 9 runs (11 atoms, 200 k-points, spin-polarised): from 53 s (1 step) to 2.0 min (4 steps) on 16 vCPUs (AMD EPYC), summing to 13 min."]}}